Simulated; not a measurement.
{"formula": "ScMn2GeC", "space_group": "Cmcm", "property": "magnetic ground state among collinear orders", "method": {"name": "r²SCAN", "program": "dft", "known_error": "On metals of V to Ni other than oxides and halides in our tests, it told rightly whether a magnet has a net moment or is an antiferromagnet in 82 of 96, made strong magnets' net moments 14% too large on average, and gave moments to 13 of 22 that have no magnetic order. Its competing phases and elements may have used any of our builds. Put on one zero, their energies agreed within 0.13 meV per atom in nine of ten, but about one magnetic run in fifty ended in another state."}, "notes": ["The moments are spins alone, and a site's is that within a sphere whose radius is about 0.4 of its atom's shortest bond.", "Plain r²SCAN's moments in the antiferromagnetic metals that we tested were about right where the measured ones are large, but 1 to 2 μB too high where those are about 2 μB or less. Plain r²SCAN also gives moments, small or large, to many metals that have no magnetic order."], "caution": "Some of these results are doubtful; see the notes after them.", "values": {"magnetic_order": "antiferromagnetic", "kind_of_order_is_decided_in_this_method": true, "net_moment_μB_per_formula_unit": 0.0, "site_moments_μB": {"Mn": [2.4, -2.4], "Ge": [0.12, -0.12]}, "list_of_orders": [{"order": "the ground state's order (spins opposed in none of the Mn–Mn pairs at 2.86 Å, none at 3.29 Å and all at 3.70 Å)", "energy_meV_per_magnetic_atom": -171}, {"order": "spins opposed in 2/3 of the Mn–Mn pairs at 2.86 Å, none at 3.29 Å and all at 3.70 Å", "energy_meV_per_magnetic_atom": -114}, {"order": "spins opposed in all of the Mn–Mn pairs at 2.86 Å, none at 3.29 Å and all at 3.70 Å", "energy_meV_per_magnetic_atom": -88}, {"order": "parallel spins", "energy_meV_per_magnetic_atom": 0}]}, "structure": {"cell": {"a": 3.294, "b": 11.737, "c": 7.133}, "sites": [["Sc", "4c", 0, 0.4746, 0.25], ["Mn", "8f", 0, 0.1548, 0.0494], ["Ge", "4c", 0, 0.75, 0.25], ["C", "4a", 0, 0, 0]], "relaxed_in": "r²SCAN", "starting_structure": "a calculated one from the Alexandria database"}, "ground_state": {"method": "r²SCAN", "program": "dft", "energy_above_hull_meV_per_atom": 94}, "notes_on_the_results": {"notes": ["By their coarse meshes of k-points, the list's energies can be several meV off.", "Spins are parallel out to 3.29 Å, and opposed in all of the Mn–Mn pairs at 3.70 Å and in none at 4.27 Å. The spins form (010) layers 2.2 to 3.6 Å apart, two up and two down.", "This is the lowest state found from 34 collinear starts. The list's distances and energies, per Mn, are from rougher runs with fewer k-points, on one structure close to the final one. With the two compared states relaxed and with the full k-points, this state lies 47 meV per Mn below parallel spins. The list leaves out further states, from +19.5 up."]}}